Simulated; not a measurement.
{"formula": "NiSn3(PO4)4", "space_group": "Pm", "property": "dielectric response", "method": {"name": "r²SCAN+U (U = 2.4 eV on Ni) finite displacements for the vibrations and the Born charges, by forces and Berry phases, and HSE06 perturbation theory for the electronic permittivity, at 0 K, in its magnetic order", "program": "dft", "known_error": "In our tests of this method on magnetic insulators in which HSE06 gave a value, most of them with a U, the electronic permittivity was typically 5% from the measured one (12 crystals, whose mean errors reached 10%), and the static one typically 7% (15, many measured at room temperature, whose mean errors reached 21%)."}, "notes": ["Perturbation theory here doesn't take r²SCAN with spin, so the electronic permittivity is HSE06's, on the same structure.", "The indices and the reflectance, at normal incidence, hold well below the gap and above the vibrations, and the polarisability is by Clausius and Mossotti's relation. A single permittivity is a mean over directions, and the single index and the reflectance follow from the mean electronic permittivity. The principal indices are listed lowest first, and the birefringence is their spread.", "Tensors have x along a and y in the plane of a and b, and a Born tensor is that of the atom at its site's listed position, with a row for each direction of the field. An element's sites are numbered in the structure's order.", "The listed frequencies are harmonic, at Γ and transverse, with each degenerate set given once, and a negative one is imaginary. Stability away from Γ wasn't calculated.", "The values leave out spin–orbit coupling.", "The remaining notes are on the crystal's structure and ground state.", "In our tests on oxides of divalent Mn or Ni, the gap in r²SCAN with a U was mostly too narrow, by up to 1.8 eV.", "r²SCAN+U can choose the wrong magnetic order, or give one to a crystal that really has none."], "caution": "Some of these results are doubtful; see the notes after them.", "structure": {"cell": {"a": 4.98, "b": 6.018, "c": 10.054, "beta": 90.4}, "sites": [["Ni", "1a", 0.0382, 0, -0.0023], ["Sn", "1a", 0.3761, 0, 0.5099], ["Sn", "1b", 0.5359, 0.5, 0.9456], ["Sn", "1b", 0.8743, 0.5, 0.4421], ["P", "1a", 0.5703, 0, 0.8184], ["P", "1a", 0.7839, 0, 0.314], ["P", "1b", 0.1046, 0.5, 0.1227], ["P", "1b", 0.3569, 0.5, 0.6535], ["O", "1a", 0.0597, 0, 0.3842], ["O", "1a", 0.2719, 0, 0.8379], ["O", "1a", 0.6378, 0, 0.6681], ["O", "1a", 0.8114, 0, 0.1665], ["O", "1b", 0.1645, 0.5, 0.268], ["O", "1b", 0.2603, 0.5, 0.7985], ["O", "1b", 0.6568, 0.5, 0.6505], ["O", "1b", 0.7986, 0.5, 0.0972], ["O", "2c", 0.2442, 0.3001, 0.0495], ["O", "2c", 0.2277, 0.2958, 0.5803], ["O", "2c", 0.6082, 0.1933, 0.3749], ["O", "2c", 0.717, 0.2008, 0.8887]], "relaxed_in": "r²SCAN+U (U = 2.4 eV on Ni)", "starting_structure": "a calculated one from the Materials Project"}, "values": {"static_permittivity": null, "electronic_permittivity": 3.19, "ionic_permittivity": null, "refractive_index": 1.78, "principal_refractive_indices": [1.757, 1.794, 1.802], "birefringence": 0.045, "reflectance_below_the_gap": 0.079, "electronic_polarisability_Å3_per_formula_unit": 30.3, "static_permittivity_tensor": null, "electronic_permittivity_tensor": [[3.09, 0, -0.03], [0, 3.25, 0], [-0.03, 0, 3.21]], "born_charges_e": [{"site": "Ni", "mean": 2.42, "tensor": [[2.39, 0, -0.03], [0, 2.46, 0], [-0.16, 0, 2.41]]}, {"site": "Sn1", "mean": 4.33, "tensor": [[4.32, 0, -0.39], [0, 4.85, 0], [0.31, 0, 3.83]]}, {"site": "Sn2", "mean": 4.36, "tensor": [[4.18, 0, -0.21], [0, 4.39, 0], [0.05, 0, 4.52]]}, {"site": "Sn3", "mean": 3.41, "tensor": [[3.46, 0, -0.28], [0, 3.22, 0], [-0.54, 0, 3.56]]}, {"site": "P1", "mean": 3.67, "tensor": [[3.13, 0, 0.42], [0, 3.73, 0], [-0.16, 0, 4.16]]}, {"site": "P2", "mean": 3.6, "tensor": [[3.47, 0, -0.07], [0, 3.35, 0], [-0.27, 0, 3.99]]}, {"site": "P3", "mean": 3.67, "tensor": [[3.64, 0, -0.74], [0, 2.97, 0], [0.41, 0, 4.42]]}, {"site": "P4", "mean": 3.48, "tensor": [[3.22, 0, 0.56], [0, 3.38, 0], [-0.45, 0, 3.84]]}, {"site": "O1", "mean": -1.93, "tensor": [[-2.87, 0, -1.03], [0, -1.46, 0], [-0.87, 0, -1.45]]}, {"site": "O2", "mean": -1.55, "tensor": [[-2.09, 0, 0.43], [0, -1.11, 0], [0.58, 0, -1.44]]}, {"site": "O3", "mean": -1.81, "tensor": [[-1.16, 0, -0.1], [0, -1.19, 0], [-0.03, 0, -3.08]]}, {"site": "O4", "mean": -1.6, "tensor": [[-1.02, 0, 0.18], [0, -1.05, 0], [0.44, 0, -2.72]]}, {"site": "O5", "mean": -1.82, "tensor": [[-1.36, 0, 0.72], [0, -0.76, 0], [0.57, 0, -3.34]]}, {"site": "O6", "mean": -1.77, "tensor": [[-1.21, 0, 0.01], [0, -1.04, 0], [0.25, 0, -3.06]]}, {"site": "O7", "mean": -1.65, "tensor": [[-2.08, 0, 0.76], [0, -0.8, 0], [0.79, 0, -2.08]]}, {"site": "O8", "mean": -1.78, "tensor": [[-2.76, 0, -0.6], [0, -1.05, 0], [-0.82, 0, -1.54]]}, {"site": "O9", "mean": -1.8, "tensor": [[-1.67, 0.14, 0.66], [-0.07, -2.04, -0.36], [0.5, -0.41, -1.69]]}, {"site": "O10", "mean": -1.94, "tensor": [[-1.69, 0.19, -0.55], [0.18, -2.64, -0.47], [-0.5, -0.41, -1.48]]}, {"site": "O11", "mean": -1.91, "tensor": [[-1.77, -0.13, 0.47], [-0.52, -2.67, -0.53], [0.36, -0.36, -1.29]]}, {"site": "O12", "mean": -1.88, "tensor": [[-1.49, 0, -0.4], [-0.08, -2.6, -0.66], [-0.42, -0.47, -1.55]]}], "infrared_active_frequencies_cm-1": [-14, 52, 84, 94, 108, 116, 118, 140, 142, 142, 149, 161, 166, 174, 175, 180, 187, 198, 209, 218, 228, 238, 263, 265, 279, 285, 285, 297, 309, 313, 316, 324, 330, 338, 371, 428, 453, 459, 482, 503, 504, 508, 517, 542, 551, 553, 559, 564, 576, 629, 636, 652, 662, 856, 881, 910, 913, 924, 928, 931, 944, 979, 1025, 1035, 1065, 1142, 1148, 1181, 1245], "permittivity_that_each_adds": null, "other_optical_frequencies_cm-1": [], "highest_polar_longitudinal_frequency_cm-1": 1280}, "ground_state": {"method": "r²SCAN+U", "program": "dft", "energy_above_hull_meV_per_atom": 113, "magnetic_order": "antiferromagnetic"}, "notes_on_the_results": {"notes": ["The static permittivity is too unsure to count as a result. A polar vibration, at 14i cm⁻¹, is too near zero to tell whether the crystal would distort, since for such a vibration a real frequency under 60 cm⁻¹ can't be told from an imaginary one. From the electrons and the real vibrations alone, the static permittivity would be 10.0 along b, and from 7.47 to 12.8 in the plane of a and c, with a mean of 10.1.", "The lowest optical vibration's kinetic energy is 51% O and 39% Sn, and the highest one's 58% O and 42% P.", "By site, the lowest vibration's kinetic energy is 34% Sn3, 18% O11 and 13% O5.", "Where the gap without exact exchange is narrow or closed, as it is here, HSE06's electronic permittivity can be far off.", "For comparison, the crystal was relaxed again and calculated wholly in PBEsol, with a U of 6.2 eV on Ni. Its volume there is 1.2% larger. Its gap on the k-mesh is then 0.82 eV. That gives a mean electronic permittivity of 3.65 and no firm static one, with the lowest vibration at 12 cm⁻¹. That relaxation, and any run in PBEsol with phonons or Berry phases, count in this record's times, but not in its values."]}, "run_times": {"this_property": ["r²SCAN+U finite-difference Γ-point phonons with their ground state (48 atoms, 40 k-points, spin-polarised): 2.1 h on 16 vCPUs (Intel Xeon).", "r²SCAN+U single point with Berry-phase polarisation, 89 runs (48 atoms, 96 k-points, spin-polarised): 87 s to 7.5 min each on 16 vCPUs (Intel Xeon), summing to 5.3 h.", "HSE06 single point (48 atoms, 20 k-points, spin-polarised): 3.1 min on 16 vCPUs (Intel Xeon).", "HSE06 DFPT permittivity and Born charges with their ground state (48 atoms, 20 k-points, further k-points of its own for the field's response, spin-polarised): 51 min on 32 vCPUs (Intel Xeon).", "PBEsol+U single point, 3 runs (48 atoms, spin-polarised): from 18 s (20 k-points) to 56 s (64 k-points) on 16 vCPUs (Intel Xeon), summing to 1.9 min.", "PBEsol+U relaxation (48 atoms, 36 k-points, spin-polarised, 11 steps): 2.3 min on 16 vCPUs (Intel Xeon).", "PBEsol+U single point with band energies, 2 runs (48 atoms, 72 k-points, spin-polarised): 66 s (bands at 10 k-points) and 2.7 min (bands at 90 k-points) on 16 vCPUs (Intel Xeon).", "PBEsol+U DFPT Γ-point phonons, permittivity and Born charges with their ground state (48 atoms, 40 k-points, further k-points of its own for the field's response, spin-polarised): 31 min on 16 vCPUs (Intel Xeon).", "Together these used 157 vCPU-hours."]}}